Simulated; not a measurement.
{"formula": "La5Sb3", "space_group": "P6_3/mcm", "property": "magnetic ordering temperature, exchange couplings and magnons", "method": {"name": "r²SCAN linear response, with a classical Monte Carlo", "program": "The DFT code and UppASD 6.0.2"}, "notes": ["The spins are turned slightly, with all the electrons free to relax, and the energy is mapped on E = −Σ J e·e over pairs of unit vectors, so a positive J favours parallel spins.", "The response is on a k-mesh of 216 points, with 172 empty bands and a smearing of 0.1 eV.", "The model leaves out anisotropy, which can hold a collinear order against a small gain.", "The Curie–Weiss temperature is much rougher than an ordering temperature, and can have the wrong sign where couplings compete.", "A coupling's neighbours are the number of such pairs that an atom of its first site has, on average.", "An element's sites are numbered as they come in the structure.", "The values leave out spin–orbit coupling."], "caution": "Some of these results are doubtful; see the notes after them.", "structure": {"cell": {"a": 9.542, "c": 6.631}, "sites": [["La", "4d", "1/3", "2/3", 0], ["La", "6g", 0.2549, 0, 0.25], ["Sb", "6g", 0.6167, 0, 0.25]], "relaxed_in": "r²SCAN+rVV10", "starting_structure": "a calculated one from the Materials Project"}, "values": {"curie_temperature_K": null, "mean_field_temperature_K": null, "curie_weiss_temperature_K": 3.8, "model_keeps_the_order": false, "magnon_bandwidth_meV": null, "mean_spins_within_spheres_μB": {"La1": 0.36}, "chief_couplings": [{"pair": "La1–La1", "distance_Å": 3.32, "neighbours": 2, "J_meV": 0.91}, {"pair": "La1–La1", "distance_Å": 6.43, "neighbours": 6, "J_meV": 0.02}, {"pair": "La1–La1", "distance_Å": 6.63, "neighbours": 2, "J_meV": -0.21}, {"pair": "La1–La1", "distance_Å": 8.62, "neighbours": 6, "J_meV": 0.03}, {"pair": "La1–La1", "distance_Å": 9.95, "neighbours": 2, "J_meV": -0.59}, {"pair": "La1–La1", "distance_Å": 13.26, "neighbours": 2, "J_meV": -0.24}]}, "ground_state": {"method": "r²SCAN+rVV10", "program": "dft", "energy_above_hull_meV_per_atom": 12, "magnetic_order": "ferromagnetic", "kind_of_order_is_decided_in_this_method": false}, "notes_on_the_results": {"notes": ["No d or f shell in it has a moment of over 0.25 μB, so the model takes the atoms with the largest moments for its spins. Such moments needn't act as rigid spins, so its temperatures may be far off.", "In this calculation it is a metal.", "All of one atom's couplings add up to: La1 +0.97 meV. The model fades them out between 7 and 14 Å, and each sum is of the faded ones, though the chief couplings are given whole.", "Cooled in UppASD, the model ends in a spiral or canted state, 0.49 meV per spin below this order. That gain is 50.2% of the cooled state's energy. In that state the La1–La1 pairs at 3.32 Å that are parallel in this order have a mean cosine of +0.56, and the La1–La1 pairs at 9.95 Å that are parallel in this order have a mean cosine of −0.98.", "In a classical Monte Carlo (UppASD) the cooled state orders at 1.7 K, against 7.5 K in mean field. Since that state isn't the collinear order that was calculated, neither of its temperatures is given as a value. Couplings from small turns may not hold so far from the calculated order, so they suggest only that turning some spins would lower it. Its couplings of over a twentieth of the strongest join the spins only into chains. The Monte Carlo's figure then rests on what little holds the order together, and on the shape of the sample that was simulated, so it isn't given as a value. Whether and where the real crystal orders would also depend on quantum fluctuations and on the anisotropy, which is left out.", "The remaining notes are on the crystal's structure and ground state.", "Learned potentials relaxed some other structures of this formula and put them higher, and DFT didn't calculate them, so one may still be lower.", "The magnetic order is undecided, since the lowest states are too close to rank with confidence. DFT often gives a metal weak moments that the real one lacks, so this one's may not be real."]}, "run_times": {"this_property": ["r²SCAN single point (16 atoms, 36 k-points, spin-polarised, light settings): 24 s on 4 vCPUs (AMD EPYC).", "r²SCAN single point with exchange couplings (16 atoms, 216 k-points, spin-polarised): 40 min on 16 vCPUs (AMD EPYC).", "UppASD, classical Heisenberg Monte Carlo temperature scan with the model's ground state (4 spins and 172 couplings per cell, supercells of some thousands of spins): 45 s on 16 vCPUs (AMD EPYC).", "Together these used 11 vCPU-hours."]}}